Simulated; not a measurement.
{"material": "In₀.₀₆₂₅Al₀.₇₅Ga₀.₁₈₇₅N/AlN on Al₀.₂₅Ga₀.₇₅N(0001)", "family": "junctions of wurtzite nitrides and oxides", "design": {"substrate": "Al0.25Ga0.75N", "face": "0001", "first": "In0.0625Al0.75Ga0.1875N", "second": "AlN"}, "junction": "In₀.₀₆₂₅Al₀.₇₅Ga₀.₁₈₇₅N/AlN on Al₀.₂₅Ga₀.₇₅N(0001)", "substrate": "Al0.25Ga0.75N", "face": "0001", "method": "VASP. Each layer is strained to the substrate's lattice and relaxed in r²SCAN+rVV10. Its band edges are HSE06's, plus the shift that spin–orbit coupling gives the valence edge in r²SCAN. A superlattice of the two, relaxed in r²SCAN, lines them up. An alloy's conduction edge is the centre of its lowest unfolded valley.", "check_against_measurements": {"summary": "Against ten measured wurtzite junctions, all with GaN or ZnO as one side, changes in the barrier for holes were worse than predicting none. That comes from ScAlN on GaN, which missed a second-hand value (Jin et al., 2020, as quoted by Lonergan et al., 2026) by 0.79 eV. Our DFT code gives the same barrier within 0.01, and the cause is unchecked. Scandium was left out of these rules after that was seen. The other nine missed by 0.07 on average, where their measured barriers average only 0.11 and none is over 0.25, so they miss the bar too. Of four barriers for electrons, two came out at about half the measured value, and one at over twice it. Larger barriers are unchecked, and the gaps weren't scored.", "properties": {"barrier for electrons": {"bar": "missed, with only four measured junctions against the six needed, which were 0.18 eV off on barriers that average 0.33", "least_change_taken_as_resolved": "0.35 eV"}, "barrier for holes": {"bar": "missed, with an error in a change of 0.25 eV, or 0.09 without one junction with scandium, where predicting no change has 0.17 and the bar is half of that", "least_change_taken_as_resolved": "0.35 eV"}}, "failed": {"barrier for holes, counting one junction with scandium, which was then left out of the family": "an error in a change of 0.25 eV, against a bar of 0.09 and 0.17 for predicting no change"}}, "limits": "The atoms are at rest and the interfaces abrupt. Each layer is taken as coherent and uniform, whether or not it could be grown so. This method's gaps are mostly too small, by up to about 0.3 eV in cubic III–V compounds, 0.5 in cubic II–VI ones and 0.9 in ZnO, so it can close a narrow gap that is really open. On this polar face the layers' polarisation gives them fields. The barriers are the steps at the interfaces, without those. An alloy's small cell can split its top valence bands without any strain, which lifts its valence edge. The small cell also mixes the valleys, so the conduction edge can lie 0.3 eV above the cell's lowest level, and is then uncertain by about 0.1. The line-up is the mean over two cuts of the alloy's cell, of which the first is shown.", "definition": "A barrier is the step in energy that a carrier meets in passing from the first layer into the second, as the mean of the superlattice's two interfaces. For electrons it is the second layer's conduction edge less the first's, and for holes the first layer's valence edge less the second's.", "barriers_eV": {"HSE06": {"electrons": 0.709, "holes": 0.111}, "HSE06 with spin–orbit coupling": {"electrons": 0.709, "holes": 0.11}}, "alignment_as_calculated": "of type I, with both carriers in the first layer, though its smaller barrier is near enough to zero for the method's error to change the type", "fields_along_0001_in_the_superlattices_layers_MV_per_cm": [-3.1, 3.5], "first_layer": {"material": "In0.0625Al0.75Ga0.1875N", "cell": "one special quasirandom structure of 32 atoms", "unstrained_a_by_Vegards_law_A": 3.144, "mean_strain_in_plane_percent": 0.57, "strain_along_growth_axis_percent": -0.06, "mean_tensile_stress_in_plane_GPa": 2.9, "mean_bond_lengths_A": {"Al–N": 1.903, "Ga–N": 1.954, "In–N": 2.092}, "band_gap_eV": {"HSE06": 4.397, "HSE06 with spin–orbit coupling": 4.399}, "HSE06_valleys_above_conduction_edge_eV": {"Γ": [0.0], "U": [1.4, 1.42, 1.4], "K": [1.79], "M": [2.16, 2.18, 2.16]}, "r2SCAN_splitting_of_top_two_valence_bands_by_strain_and_the_cells_low_symmetry_eV": 0.095, "structure_before_relaxing": {"cell_A": [[6.324, 0.0, 0.0], [-3.162, 5.477, 0.0], [0.0, 0.0, 10.077]], "symbols": ["In", "N", "Al", "N", "Al", "N", "Al", "N", "Al", "N", "Al", "N", "Ga", "N", "Al", "N", "Ga", "N", "Al", "N", "Al", "N", "Al", "N", "Al", "N", "Ga", "N", "Al", "N", "Al", "N"], "positions_A": [[-0.0, 1.826, 1.26], [-0.0, 1.826, 3.149], [1.581, 0.913, 3.779], [1.581, 0.913, 0.63], [-0.0, 1.826, 6.298], [-0.0, 1.826, 8.188], [1.581, 0.913, 8.818], [1.581, 0.913, 5.669], [-1.581, 4.564, 1.26], [-1.581, 4.564, 3.149], [-0.0, 3.651, 3.779], [-0.0, 3.651, 0.63], [-1.581, 4.564, 6.298], [-1.581, 4.564, 8.188], [-0.0, 3.651, 8.818], [-0.0, 3.651, 5.669], [3.162, 1.826, 1.26], [3.162, 1.826, 3.149], [4.743, 0.913, 3.779], [4.743, 0.913, 0.63], [3.162, 1.826, 6.298], [3.162, 1.826, 8.188], [4.743, 0.913, 8.818], [4.743, 0.913, 5.669], [1.581, 4.564, 1.26], [1.581, 4.564, 3.149], [3.162, 3.651, 3.779], [3.162, 3.651, 0.63], [1.581, 4.564, 6.298], [1.581, 4.564, 8.188], [3.162, 3.651, 8.818], [3.162, 3.651, 5.669]]}, "structure_after_relaxing": {"cell_A": [[6.324, 0.0, 0.0], [-3.162, 5.477, 0.0], [0.0, 0.0, 10.106]], "symbols": ["In", "N", "Al", "N", "Al", "N", "Al", "N", "Al", "N", "Al", "N", "Ga", "N", "Al", "N", "Ga", "N", "Al", "N", "Al", "N", "Al", "N", "Al", "N", "Ga", "N", "Al", "N", "Al", "N"], "positions_A": [[-0.004, 1.823, 1.267], [-0.003, 1.822, 3.393], [1.593, 0.902, 3.829], [1.67, 0.824, 0.548], [0.001, 1.829, 6.294], [0.001, 1.831, 8.218], [1.595, 0.91, 8.781], [1.592, 0.945, 5.721], [-1.566, 4.57, 1.223], [-1.541, 4.588, 3.154], [0.003, 3.67, 3.815], [0.002, 3.788, 0.573], [-1.583, 4.56, 6.319], [-1.588, 4.557, 8.26], [0.006, 3.668, 8.794], [0.036, 3.646, 5.709], [3.164, 1.811, 1.232], [3.164, 1.778, 3.207], [4.73, 0.899, 3.838], [4.653, 0.819, 0.536], [3.163, 1.828, 6.314], [3.162, 1.839, 8.208], [4.73, 0.903, 8.767], [4.734, 0.905, 5.74], [1.566, 4.571, 1.225], [1.54, 4.591, 3.148], [3.159, 3.657, 3.765], [3.16, 3.691, 0.64], [1.582, 4.562, 6.315], [1.589, 4.556, 8.203], [3.156, 3.652, 8.823], [3.126, 3.633, 5.723]]}}, "second_layer": {"material": "AlN", "cell": "four atoms", "unstrained_a_by_Vegards_law_A": 3.102, "mean_strain_in_plane_percent": 1.93, "strain_along_growth_axis_percent": -1.15, "mean_tensile_stress_in_plane_GPa": 8.8, "mean_bond_lengths_A": {"Al–N": 1.906}, "band_gap_eV": {"HSE06": 5.217, "HSE06 with spin–orbit coupling": 5.217}, "HSE06_valleys_above_conduction_edge_eV": {"Γ": [0.0], "U": [0.95, 0.95, 0.95], "K": [1.12], "M": [1.55, 1.55, 1.55]}, "r2SCAN_splitting_of_top_two_valence_bands_eV": 0.46, "structure_before_relaxing": {"cell_A": [[3.162, 0.0, 0.0], [-1.581, 2.738, 0.0], [0.0, 0.0, 4.913]], "symbols": ["Al", "N", "Al", "N"], "positions_A": [[-0.0, 1.826, 1.228], [-0.0, 1.826, 3.071], [1.581, 0.913, 3.685], [1.581, 0.913, 0.614]]}, "structure_after_relaxing": {"cell_A": [[3.162, 0.0, 0.0], [-1.581, 2.738, 0.0], [0.0, 0.0, 4.913]], "symbols": ["Al", "N", "Al", "N"], "positions_A": [[0.0, 1.826, 1.199], [-0.0, 1.826, 3.1], [1.581, 0.913, 3.655], [1.581, 0.913, 0.644]]}}, "superlattice_before_relaxing": {"cell_A": [[6.324, 0.0, 0.0], [-3.162, 5.477, 0.0], [0.0, 0.0, 29.898]], "symbols": ["In", "N", "Al", "N", "Al", "N", "Al", "N", "Al", "N", "Al", "N", "Ga", "N", "Al", "N", "Ga", "N", "Al", "N", "Al", "N", "Al", "N", "Al", "N", "Ga", "N", "Al", "N", "Al", "N", "In", "N", "Al", "N", "Al", "N", "Al", "N", "Ga", "N", "Al", "N", "Al", "N", "Ga", "N", "Al", "N", "Al", "N", "Al", "N", "Al", "N", "Al", "N", "Al", "N", "Al", "N", "Al", "N", "Al", "N", "Al", "N", "Al", "N", "Al", "N", "Al", "N", "Al", "N", "Al", "N", "Al", "N", "Al", "N", "Al", "N", "Al", "N", "Al", "N", "Al", "N", "Al", "N", "Al", "N", "Al", "N"], "positions_A": [[-0.004, 1.823, 1.267], [-0.003, 1.822, 3.393], [1.593, 0.902, 3.829], [1.67, 0.824, 0.548], [0.001, 1.829, 6.294], [0.001, 1.831, 8.218], [1.595, 0.91, 8.781], [1.592, 0.945, 5.721], [-1.566, 4.57, 1.223], [-1.541, 4.588, 3.154], [0.003, 3.67, 3.815], [0.002, 3.788, 0.573], [-1.583, 4.56, 6.319], [-1.588, 4.557, 8.26], [0.006, 3.668, 8.794], [0.036, 3.646, 5.709], [3.164, 1.811, 1.232], [3.164, 1.778, 3.207], [4.73, 0.899, 3.838], [4.653, 0.819, 0.536], [3.163, 1.828, 6.314], [3.162, 1.839, 8.208], [4.73, 0.903, 8.767], [4.734, 0.905, 5.74], [1.566, 4.571, 1.225], [1.54, 4.591, 3.148], [3.159, 3.657, 3.765], [3.16, 3.691, 0.64], [1.582, 4.562, 6.315], [1.589, 4.556, 8.203], [3.156, 3.652, 8.823], [3.126, 3.633, 5.723], [-0.004, 1.823, 11.373], [-0.003, 1.822, 13.499], [1.593, 0.902, 13.935], [1.67, 0.824, 10.654], [-1.566, 4.57, 11.329], [-1.541, 4.588, 13.259], [0.003, 3.67, 13.921], [0.002, 3.788, 10.679], [3.164, 1.811, 11.338], [3.164, 1.778, 13.313], [4.73, 0.899, 13.943], [4.653, 0.819, 10.642], [1.566, 4.571, 11.331], [1.54, 4.591, 13.254], [3.159, 3.657, 13.871], [3.16, 3.691, 10.746], [-0.0, 1.826, 16.357], [-0.0, 1.826, 18.259], [1.581, 0.913, 18.814], [1.581, 0.913, 15.802], [-0.0, 1.826, 21.27], [-0.0, 1.826, 23.172], [1.581, 0.913, 23.727], [1.581, 0.913, 20.716], [-0.0, 1.826, 26.183], [-0.0, 1.826, 28.085], [1.581, 0.913, 28.64], [1.581, 0.913, 25.629], [-1.581, 4.564, 16.357], [-1.581, 4.564, 18.259], [0.0, 3.651, 18.814], [0.0, 3.651, 15.802], [-1.581, 4.564, 21.27], [-1.581, 4.564, 23.172], [0.0, 3.651, 23.727], [0.0, 3.651, 20.716], [-1.581, 4.564, 26.183], [-1.581, 4.564, 28.085], [0.0, 3.651, 28.64], [0.0, 3.651, 25.629], [3.162, 1.826, 16.357], [3.162, 1.826, 18.259], [4.743, 0.913, 18.814], [4.743, 0.913, 15.802], [3.162, 1.826, 21.27], [3.162, 1.826, 23.172], [4.743, 0.913, 23.727], [4.743, 0.913, 20.716], [3.162, 1.826, 26.183], [3.162, 1.826, 28.085], [4.743, 0.913, 28.64], [4.743, 0.913, 25.629], [1.581, 4.564, 16.357], [1.581, 4.564, 18.259], [3.162, 3.651, 18.814], [3.162, 3.651, 15.802], [1.581, 4.564, 21.27], [1.581, 4.564, 23.172], [3.162, 3.651, 23.727], [3.162, 3.651, 20.716], [1.581, 4.564, 26.183], [1.581, 4.564, 28.085], [3.162, 3.651, 28.64], [3.162, 3.651, 25.629]]}, "superlattice_after_relaxing": {"cell_A": [[6.324, 0.0, 0.0], [-3.162, 5.477, 0.0], [0.0, 0.0, 29.898]], "symbols": ["In", "N", "Al", "N", "Al", "N", "Al", "N", "Al", "N", "Al", "N", "Ga", "N", "Al", "N", "Ga", "N", "Al", "N", "Al", "N", "Al", "N", "Al", "N", "Ga", "N", "Al", "N", "Al", "N", "In", "N", "Al", "N", "Al", "N", "Al", "N", "Ga", "N", "Al", "N", "Al", "N", "Ga", "N", "Al", "N", "Al", "N", "Al", "N", "Al", "N", "Al", "N", "Al", "N", "Al", "N", "Al", "N", "Al", "N", "Al", "N", "Al", "N", "Al", "N", "Al", "N", "Al", "N", "Al", "N", "Al", "N", "Al", "N", "Al", "N", "Al", "N", "Al", "N", "Al", "N", "Al", "N", "Al", "N", "Al", "N"], "positions_A": [[-0.003, 1.823, 1.283], [-0.004, 1.821, 3.415], [1.591, 0.902, 3.845], [1.671, 0.816, 0.584], [0.0, 1.828, 6.3], [0.001, 1.83, 8.226], [1.595, 0.91, 8.776], [1.591, 0.945, 5.737], [-1.568, 4.568, 1.256], [-1.542, 4.586, 3.185], [0.002, 3.667, 3.832], [-0.002, 3.792, 0.609], [-1.584, 4.559, 6.324], [-1.588, 4.557, 8.267], [0.006, 3.668, 8.79], [0.036, 3.645, 5.726], [3.162, 1.811, 1.258], [3.163, 1.777, 3.236], [4.73, 0.898, 3.853], [4.649, 0.816, 0.58], [3.163, 1.827, 6.321], [3.163, 1.839, 8.215], [4.73, 0.903, 8.765], [4.733, 0.904, 5.756], [1.565, 4.569, 1.252], [1.539, 4.589, 3.176], [3.157, 3.655, 3.784], [3.161, 3.692, 0.674], [1.581, 4.562, 6.324], [1.589, 4.556, 8.211], [3.157, 3.652, 8.817], [3.125, 3.632, 5.744], [-0.001, 1.824, 11.359], [0.001, 1.825, 13.491], [1.596, 0.898, 13.912], [1.672, 0.824, 10.65], [-1.565, 4.57, 11.312], [-1.54, 4.588, 13.24], [0.001, 3.674, 13.901], [0.004, 3.789, 10.675], [3.164, 1.813, 11.327], [3.164, 1.782, 13.305], [4.731, 0.898, 13.914], [4.654, 0.819, 10.642], [1.568, 4.57, 11.318], [1.543, 4.588, 13.243], [3.164, 3.659, 13.858], [3.161, 3.692, 10.741], [0.001, 1.827, 16.333], [0.001, 1.827, 18.239], [1.579, 0.915, 18.815], [1.594, 0.902, 15.804], [0.0, 1.826, 21.271], [-0.0, 1.826, 23.161], [1.58, 0.914, 23.722], [1.58, 0.914, 20.708], [-0.0, 1.828, 26.185], [-0.001, 1.829, 28.089], [1.596, 0.9, 28.609], [1.579, 0.915, 25.616], [-1.577, 4.565, 16.378], [-1.58, 4.563, 18.266], [0.0, 3.648, 18.818], [0.001, 3.67, 15.798], [-1.58, 4.565, 21.269], [-1.58, 4.566, 23.16], [-0.0, 3.651, 23.72], [0.0, 3.65, 20.71], [-1.586, 4.56, 26.163], [-1.59, 4.557, 28.05], [-0.001, 3.674, 28.621], [-0.001, 3.649, 25.611], [3.163, 1.822, 16.371], [3.162, 1.827, 18.261], [4.746, 0.915, 18.815], [4.732, 0.902, 15.805], [3.162, 1.825, 21.269], [3.162, 1.824, 23.16], [4.743, 0.914, 23.723], [4.745, 0.914, 20.708], [3.161, 1.833, 26.168], [3.161, 1.838, 28.058], [4.726, 0.9, 28.606], [4.744, 0.915, 25.617], [1.578, 4.565, 16.378], [1.581, 4.563, 18.266], [3.162, 3.651, 18.823], [3.163, 3.655, 15.828], [1.58, 4.565, 21.269], [1.579, 4.566, 23.16], [3.162, 3.652, 23.712], [3.162, 3.651, 20.714], [1.585, 4.56, 26.163], [1.588, 4.556, 28.05], [3.161, 3.655, 28.644], [3.161, 3.651, 25.598]]}, "run_times": ["r²SCAN+rVV10 relaxation of a strained layer in VASP, 2 runs (4 to 32 atoms): 78 to 1,443 s each on 16 vCPUs (AMD EPYC, Intel Xeon).", "r²SCAN and HSE06 levels of a strained layer in VASP, 2 runs (4 to 32 atoms): 110 to 1,460 s each on 16 vCPUs (AMD EPYC, Intel Xeon).", "r²SCAN levels of a strained layer, without and with spin–orbit coupling, in VASP, 2 runs (4 to 32 atoms): 27 to 441 s each on 16 vCPUs (AMD EPYC, Intel Xeon).", "r²SCAN relaxation of the superlattice in VASP, 2 runs (96 atoms): 966 to 1,089 s each on 60 vCPUs (Intel Xeon)."]}